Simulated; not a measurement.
{"formula": "LiTl2VCl5", "space_group": "Cmc2_1", "property": "orbital make-up of the electronic states", "method": {"name": "r²SCAN+U+rVV10 (U = 1 eV on V), with Löwdin's projections of the states", "program": "our DFT code", "known_error": "In our tests on eleven compounds of Cr to Ni, VASP's U, which acts on other orbitals than our DFT code's, gave the d states 1 to 9 points more of the valence edge, in one made the lowest empty state another band's, and moved the d states' centre up by up to 0.4 eV and the anion's p down by up to 0.6 in the five where those were compared, while another choice of orbitals often changes a share by 10 to 60% of itself."}, "notes": ["Our DFT code projects the states on free atoms' orbitals, made orthogonal by Löwdin's method, and our own script averages over energy, so counts and shares are approximate.", "A shell's centre is the mean energy of the middle 80% of its filled states, over all its element's atoms, and its marks are the means around their 10% and 90% points. Its count includes its share of the bonds, so a formally empty shell has one too.", "Energies are from the valence-band top, and states are counted down to −17 eV. A shell may have gaps between its marks, so its centre is a mean and needn't be a level. Weight in a distant band can pull a mark far out, and the centre too.", "The U lowers the filled states of the shell that it acts on and raises the empty ones, so these figures depend on its size.", "The shares of the highest filled and the lowest empty state are means over any states that are degenerate with them. Those within 0.3 eV can differ, since a flatter band nearby can outweigh that state.", "The rest of the states lies in shells that aren't named, such as most elements' outer s, or in no orbital, as between the atoms. Most metals' empty p shells aren't projected on, so their neighbours' counts and shares take in part of that weight.", "These states are calculated without spin–orbit coupling, which would split Tl 6p.", "The remaining notes are on the crystal's structure and ground state.", "In our tests on five chlorides and bromides, the gap in r²SCAN with a U was up to 1.5 eV too narrow.", "With spin–orbit coupling a gap in r²SCAN+U+rVV10 is usually too narrow, so it needn't be nearer the real one than the gap without.", "r²SCAN+U+rVV10 can choose the wrong magnetic order, or give one to a crystal that really has none."], "caution": "The crystal's structure or ground state is in some doubt; see the notes after the results.", "values": {"filled_shells": {"Tl 6s": {"electrons_per_atom": 1.9, "centre_eV": -4.27, "lower_mark_eV": -6.1, "upper_mark_eV": -1.6}, "Tl 6p": {"electrons_per_atom": 0.8, "centre_eV": null, "lower_mark_eV": null, "upper_mark_eV": -2.5}, "V 3d": {"electrons_per_atom": 3.6, "centre_eV": -1.03, "lower_mark_eV": -4.3, "upper_mark_eV": -0.2}, "Cl 3p": {"electrons_per_atom": 5.5, "centre_eV": -3.53, "lower_mark_eV": -5.0, "upper_mark_eV": -2.3}}, "shares_within_0.3_eV_of_the_valence_band_top_percent": {"V 3d": 81, "Cl 3p": 15, "Tl 6s": 2, "Tl 6p": 1, "the rest": 1}, "shares_within_0.3_eV_of_the_conduction_band_bottom_percent": {"Tl 6p": 79, "Cl 3p": 6, "V 3d": 4, "Tl 6s": 1, "the rest": 10}, "shares_of_the_highest_filled_state_percent": {"V 3d": 75, "Cl 3p": 20, "Tl 6s": 4, "Tl 6p": 1, "the rest": 1}, "shares_of_the_lowest_empty_state_percent": {"Tl 6p": 81, "Cl 3p": 6, "V 3d": 2, "the rest": 10}, "other_spins_edge_below_the_valence_band_top_eV": 1.05, "other_spins_edge_above_the_conduction_band_bottom_eV": 0.0, "top_and_bottom_have_opposite_spins": true}, "structure": {"cell": {"a": 3.844, "b": 17.949, "c": 13.058}, "sites": [["Li", "4a", 0, 0.0613, 0], ["Tl", "4a", 0, 0.3678, 0.1427], ["Tl", "4a", 0, 0.3961, 0.7718], ["V", "4a", 0, 0.2919, 0.4297], ["Cl", "4a", 0, -0.0004, 0.1521], ["Cl", "4a", 0, 0.1546, 0.4524], ["Cl", "4a", 0, 0.1907, 0.0573], ["Cl", "4a", 0, 0.2205, 0.8054], ["Cl", "4a", 0, 0.4321, 0.4]], "relaxed_in": "r²SCAN+U+rVV10 (U = 1 eV on V)", "starting_structure": "a calculated one from the Alexandria database"}, "ground_state": {"method": "r²SCAN+U+rVV10", "program": "our DFT code", "energy_above_hull_meV_per_atom": 30, "magnetic_order": "ferromagnetic", "kind_of_order_is_decided_in_this_method": false}, "notes_on_the_results": {"notes": ["Part of Tl 6p lies far down, among the s bands, which pull its lower mark down to −15.7 eV, and can pull its centre too, which comes out at −6.17 eV, so neither is given as a value.", "The remaining notes are on the crystal's structure and ground state.", "The magnetic order is undecided, since the lowest states are too close to rank with confidence.", "The gap depends on the order: in r²SCAN+U+rVV10 and on the same k-points, another state, with opposed spins and no net moment, has a gap that is 0.05 eV wider."]}, "run_times": {"this_property": ["Our DFT code, r²SCAN+U+rVV10 single point with density of states (18 atoms, 147 k-points, 1,125-point k-mesh for the density of states, spin-polarised): 4.6 min on 16 vCPUs (Intel Xeon)."]}}